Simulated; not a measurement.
{"formula": "MgAg", "space_group": "Pm-3m", "property": "the elastic constants, and the bulk, shear and Young's moduli", "method": {"name": "small strains, starting from the crystal as relaxed in RPBE", "program": "our DFT code", "run_in": "RPBE", "as_run": ["Our DFT code strained the relaxed crystal, in RPBE."], "in_general": "The cell is strained slightly along each independent direction, its atoms are relaxed, and the elastic constants are read from the stresses, in the ground state's own method and magnetic order. The moduli are Hill's means for a dense polycrystal at 0 K. They say how a perfect crystal gives at first, and nothing of when it yields or breaks. Our DFT code, VASP or ABINIT gives the forces and stresses, and our own scripts fit the constants to them. Outside our DFT code they also relax the atoms, and they correct VASP's stress for its cutoff."}, "notes": ["Our DFT code strained the relaxed crystal, in RPBE."], "caution": "Some of these results are doubtful; see the notes after them.", "structure": {"cell": {"a": 3.381}, "sites": [["Mg", "1a", 0, 0, 0], ["Ag", "1b", 0.5, 0.5, 0.5]], "relaxed_in": "RPBE", "starting_structure": "a measured one from the Crystallography Open Database"}, "values": {"bulk_modulus_in_GPa": 57, "shear_modulus_in_GPa": 26, "Young's_modulus_in_GPa": 68}, "notes_on_the_results": {"notes": ["Elastic constants in GPa (atoms relaxed under strains of about 2%): C₁₁ = 72.5, C₁₂ = 49.1, C₄₄ = 44.4.", "A polycrystal, by Hill's mean: bulk modulus 56.9 GPa, shear modulus 26.1 GPa, Young's modulus 68.0 GPa, Poisson's ratio 0.30. The crystal is so anisotropic that the mean is only a rough guide, since Reuss's and Voigt's bounds put the shear modulus between 21.0 and 31.3 GPa."]}, "run_times": {"this_calculation": ["Our DFT code, RPBE relaxation in a fixed cell for the elastic constants, 2 runs (2 atoms, 24×24×24 k-mesh, 1 step): 3 s each on 16 vCPUs (AMD EPYC)."]}}